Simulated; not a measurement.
{"title": "Diffusion of Cr through Ta₂C, by Ta vacancies", "series": ["Cr in conducting carbides, on a metal's site", "Guests in Ta₂C, on the Ta site"], "method": "Plane-wave PAW DFT in our DFT code, in a neutral periodic cell of the ideal crystal, of fixed size, at 0 K, with no zero-point energy or spin–orbit coupling. The learned potential PET-OMat-S 1.0 proposed starting structures, and gives none of the values. r²SCAN relaxed them with quicker settings: a 2×2×2 k-mesh, a smearing of 0.2 eV, coarser grids, larger cores for a host's late metals, and plane waves that fade out around 390 eV. r²SCAN's energies are single points at those structures, on a 6×6×6 mesh (interpolated from a coarser one) with that cutoff at 510 eV and a search for lower electronic and magnetic states, and are extrapolated from a smearing of 0.1 eV to none. PBEsol, RPBE and optB86b-vdW gave single points on the coarse mesh, with spin only where r²SCAN has moments and with those structures stretched to each one's own lattice, and take r²SCAN's correction for the mesh. Tantalum has 13 valence electrons.", "search": "The potential found 18 forms and tried 93 paths between them. r²SCAN then made 16 relaxations, screened the saddles that could matter by single points, and made 6 climbing-image elastic bands, from bent starts. No saddle's vibrations were calculated. The search allows one vacancy, within 5.5 Å of the guest, and at most one host atom on a wrong site, so it leaves out clusters of vacancies. This is diffusion through the perfect lattice, while in a real film grain boundaries are often much faster.", "definitions": "The migration barrier is the highest saddle of the lowest path found on which the guest can travel without end, over the defect's lowest form. The pair has to travel as a whole, so the vacancy must also get round the guest, or leave it and come back. A binding energy is positive where the two attract. The activation energies are the highest saddle over the lone guest on its site, with and without the cost of making the vacancy, and hold at low temperature while few guests are paired. But where a vacancy costs less than the binding energy, most guests on these sites are paired in equilibrium, so the one with equilibrium vacancies counts from the pair, and equals the migration barrier. Clusters aren't allowed for. A guest that prefers another sort of site has to pay that difference too. A removed host atom goes to a reservoir at either of two limits. Each is where the host meets that pure element (body-centred cubic Ta; diamond) or, if that comes first, where the other element's vacancies cost nothing. Each method has its own limits, which are named as in r²SCAN. These are outer bounds, which ignore antisites, the host's other compounds and any that the guest would form. A relaxation volume is by how much the defect would swell the crystal at a fixed shape (which the bulk modulus also assumes), and directions are on the conventional cell's three axes.", "known_errors": "Against measurements, the main method's activation energies with equilibrium vacancies, taken at a pure element's chemical potential or midway between the two and not at these records' narrower limits, were 51% off on average (2.25 eV, and at worst 101% too high, for Mo in MoSi₂) for 10 cases in TiC, ZrC, NbC, NiAl, MoSi₂, TiSi₂, CoSi₂ and TiN, and 9 were too high. That misses our mark for the values. The other functionals erred alike. The cell's size and the search's limits explain a part. The rest, which wasn't tested, is probably that real samples are off stoichiometry, and diffuse by clusters of defects or along boundaries. So diffusion in a real film may be many decades faster. The barrier wasn't checked apart from the other terms. In tests, a final mesh 1.6 times as dense moved 9 barriers by 0.01 eV on average (0.4% of their size, and 0.03 eV at most), and 21 vacancies' formation energies by 0.03 eV on average (1.4% of their size, and 0.13 eV at most). Cells of twice the size moved 14 barriers by 0.09 eV on average (3.0% of their size, and 0.39 eV at most), and 12 vacancies' formation energies by 0.07 eV on average (2.3% of their size, and 0.29 eV at most). VASP in our DFT code's place moved 7 barriers by 0.01 eV on average (0.3% of their size, and 0.02 eV at most), and 4 vacancies' formation energies by 0.01 eV on average (0.3% of their size, and 0.02 eV at most). The search can miss a lower path or form. Of 53 routes that a test searched again, twice as hard and with other potentials, 4 ended with a saddle or a resting form over 0.1 eV lower, and 2 with one that much higher, by up to 23% of the barrier. Binding energies are less sure in proportion. The denser mesh moved 7 of them by 0.03 eV on average (9% of their size, and 0.06 eV at most), and the larger cells moved 10 by 0.04 eV (10%, and 0.14 eV at most).", "host": {"name": "Ta₂C", "structure": "anti-CdI₂ type", "space_group": "P-3m1 (164)", "r²SCAN lattice constants, Å": [3.11, 3.11, 4.942], "r²SCAN bulk modulus, GPa": 270, "supercell": "108 sites, at least 11.85 Å from their images", "formation energy, eV per atom": {"r²SCAN": -0.73, "PBEsol": -0.67, "RPBE": -0.66, "optB86b-vdW": -0.66}, "r²SCAN mean Bader charges, e": {"Ta": 1.0, "C": -2.01}, "r²SCAN chemical potentials, in eV from the pure elements'": {"Ta-rich": {"Ta": 0.0, "C": -2.19}, "C-rich": {"Ta": -1.1, "C": 0.0}}}, "values": {"migration barrier, eV": {"r²SCAN": 3.29, "PBEsol": 3.15, "RPBE": 3.0, "optB86b-vdW": 2.93}, "vacancy's formation energy, eV": {"against pure Ta": {"r²SCAN": 5.46, "PBEsol": 5.69, "RPBE": 5.16, "optB86b-vdW": 5.49}, "Ta-rich": {"r²SCAN": 5.46, "PBEsol": 5.69, "RPBE": 5.16, "optB86b-vdW": 5.49}, "C-rich": {"r²SCAN": 4.36, "PBEsol": 4.69, "RPBE": 4.17, "optB86b-vdW": 4.5}}, "activation energy with equilibrium vacancies, eV": {"Ta-rich": {"r²SCAN": 8.42, "PBEsol": 8.72, "RPBE": 7.93, "optB86b-vdW": 8.29}, "C-rich": {"r²SCAN": 7.32, "PBEsol": 7.72, "RPBE": 6.94, "optB86b-vdW": 7.3}}, "binding energy of the lowest pair, eV": {"r²SCAN": 0.33, "PBEsol": 0.11, "RPBE": 0.23, "optB86b-vdW": 0.13}, "activation energy at a fixed concentration of vacancies, eV": {"r²SCAN": 2.96, "PBEsol": 3.03, "RPBE": 2.77, "optB86b-vdW": 2.8}, "r²SCAN binding energy of a pair 4.94 Å apart, partly with the quicker settings, eV": 0.01, "the path's highest hop that moves the guest": {"in which": "the guest moves 3.25 Å", "its top over the lowest pair, eV": {"r²SCAN": 2.59, "PBEsol": 3.15, "RPBE": 2.68, "optB86b-vdW": 2.89}}, "directions": "That barrier is for travel within the (0 0 1) plane or any equivalent. A vacancy that goes further than 5.5 Å from the guest wasn't tried, and might open more directions at that barrier.", "migration barrier in all three dimensions (an upper bound), eV": {"r²SCAN": 4.83, "PBEsol": 4.64, "RPBE": 4.52, "optB86b-vdW": 4.58}, "agreement": "r²SCAN, PBEsol, RPBE and optB86b-vdW put the migration barrier from 2.93 to 3.29 eV, a spread of 11% of r²SCAN's value."}, "rates": {"about": "Each is log₁₀ of a rate in s⁻¹, as ν exp(−E/kT) with that functional's energy. ν is 3.1 THz, the frequency in a sine-shaped well of the limiting hop's r²SCAN height, length and mass. That leaves out the entropy and the number of equivalent hops, which can add two or more decades, and an error of 0.1 eV is 0.75 decades at 400 °C.", "one pair's passages over the highest saddle": {"100 °C": {"r²SCAN": -31.9, "PBEsol": -30.0, "RPBE": -28.0, "optB86b-vdW": -27.1}, "400 °C": {"r²SCAN": -12.1, "PBEsol": -11.1, "RPBE": -10.0, "optB86b-vdW": -9.4}, "800 °C": {"r²SCAN": -3.0, "PBEsol": -2.3, "RPBE": -1.6, "optB86b-vdW": -1.3}}}, "the lowest form, in r²SCAN": {"form": "The guest is on a site of Ta, 0.12 Å from its centre. Empty site: Ta (3.1 Å from the guest).", "guest's nearest atoms' distances, Å": {"C": [2.11, 2.12, 2.12]}, "guest's moment, μB": 2.56, "relaxation volume, Å³": -5.1, "guest's moment in the other methods, μB": {"PBEsol": 1.25, "RPBE": 1.87, "optB86b-vdW": 1.47}, "atoms around the guest (x y z from it, Å)": "C -1.53 -0.88 1.15; C 1.57 -0.88 1.12; C 0.02 1.80 1.12; Ta 0.03 -1.77 2.38; Ta -1.52 0.91 2.38; Ta 1.56 0.90 2.37; Ta -1.51 -2.65 -0.12; Ta -3.05 0.02 -0.12; Ta 1.57 -2.65 -0.12; Ta -1.50 2.69 -0.12; Ta 0.08 -1.77 -2.56; Ta -1.49 0.95 -2.56; Ta 3.13 0.00 -0.12; Ta 1.57 2.71 -0.12"}, "the highest saddle, in r²SCAN": {"on a hop in which": "an atom of Ta moves 3.03 Å", "that atom's nearest atoms' distances, Å": {"C": [2.06], "Cr": [2.49]}, "guest's nearest atoms' distances, Å": {"C": [2.03, 2.03, 2.05], "Ta": [2.49]}, "guest's Bader charge, e": 0.63, "guest's Bader volume, Å³": 11.5, "guest's moment, μB": 1.65, "relaxation volume, Å³": -4.2, "guest's moment in the other methods, μB": {"PBEsol": 0.0, "RPBE": 0.41, "optB86b-vdW": 0.0}, "atoms around the guest (x y z from it, Å)": "C -1.55 -0.88 0.98; C 1.55 -0.88 0.98; C 0.00 1.79 1.00; Ta 0.00 0.90 -2.32; Ta 0.00 -1.79 2.22; Ta -1.55 0.91 2.22; Ta 1.55 0.91 2.22; Ta -3.06 0.03 -0.33; Ta 3.06 0.03 -0.33; Ta 1.53 -2.65 -0.30; Ta -1.53 -2.65 -0.30; Ta 1.52 2.68 -0.31; Ta -1.52 2.68 -0.31; Ta 0.00 -1.84 -2.75"}, "path": {"about": "Energies here are r²SCAN's with the quicker settings, over form A, which is the lowest with the final ones. These hops can be repeated without end, and each round advances the guest by 1.56 Å along [1 1 0] on average.", "forms": {"A": {"energy, eV": 0.0, "form": "The guest is on a site of Ta, 0.12 Å from its centre. Empty site: Ta (3.1 Å from the guest)."}}, "hops": [{"from": "A", "to": "A", "in which": "an atom of Ta moves 3.03 Å", "top, eV": 3.26}, {"from": "A", "to": "A", "in which": "the guest moves 3.25 Å", "top, eV": 2.61}]}, "run_times": ["r²SCAN relaxation of the perfect supercell, in our DFT code (108 atoms): 64 s on 16 vCPUs (AMD EPYC).", "r²SCAN single points at the full cutoff, on the fine mesh with a search for lower electronic states, and on the coarse mesh, in our DFT code, 2 runs (107 to 108 atoms): 461 to 664 s each on 32 vCPUs (AMD EPYC).", "single points in PBEsol, RPBE, optB86b-vdW, in our DFT code, 2 runs (107 to 108 atoms): 169 to 214 s each on 8 vCPUs (AMD EPYC).", "relaxations of a reference crystal or molecule in each functional, in our DFT code, 8 runs (1 to 8 atoms): 5 to 44 s each on 8 vCPUs (AMD EPYC).", "a search for forms and paths with the learned potential PET-OMat-S 1.0, which only proposes structures (107 atoms): 536 s on 8 vCPUs (Intel Xeon).", "a stretch of the search for the lowest path, which is many r²SCAN relaxations and elastic bands, in our DFT code (107 atoms): 341 s on one H100.", "r²SCAN single points at the full cutoff, on the fine mesh with a search for lower electronic states, and on the coarse mesh, in our DFT code, 7 runs (107 to 108 atoms): 32 to 37 s each on one H100.", "single points in PBEsol, RPBE, optB86b-vdW, in our DFT code, 2 runs (107 to 108 atoms): 39 to 142 s each on one H100.", "a search for single sites' forms with the learned potential PET-OMat-S 1.0, which only proposes structures, 2 runs (107 to 108 atoms): 69 to 214 s each on 4 vCPUs (AMD EPYC, Intel Xeon).", "r²SCAN relaxations of one site, in our DFT code, 2 runs (107 to 108 atoms): 220 to 376 s each on 8 vCPUs (AMD EPYC, AMD EPYC 9755)."]}